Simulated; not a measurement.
{"formula": "Mn2PdS4", "space_group": "C2/m", "property": "altermagnetism and spin splitting", "method": {"name": "r²SCAN", "program": "dft", "known_error": "Its classing of a given order agreed with a second analysis for all 137 antiferromagnets in our tests, so it is as sure as the calculated order and structure."}, "notes": ["These values belong to the calculated collinear order, which may well not be the real one, and another order would have others.", "In the calculated order, spins are opposed in all of the Mn–Mn pairs at 3.22 Å and in none at 3.55 Å. The real crystal's pattern can be another.", "The remaining notes are on the crystal's structure and ground state.", "Without a U, r²SCAN can turn an insulating sulfide or selenide with moments into a metal, as r²SCAN did GaV₄S₈ in our tests, though most such metals had no gap in HSE06 either.", "r²SCAN can give a metal moments that are too large, or that the real one lacks, and can choose the wrong order."], "caution": "The crystal's structure or ground state is in some doubt; see the notes after the results.", "structure": {"cell": {"a": 12.712, "b": 3.545, "c": 5.977, "beta": 116.84}, "sites": [["Mn", "4i", 0.2612, 0, 0.2872], ["Pd", "2a", 0, 0, 0], ["S", "4i", 0.12, 0, 0.4501], ["S", "4i", 0.3575, 0, 0.0136]], "relaxed_in": "r²SCAN", "starting_structure": "a calculated one from the Alexandria database"}, "values": {"is_altermagnet": false, "largest_spin_moment_within_a_sphere_μB": 3.6}, "ground_state": {"method": "r²SCAN", "program": "dft", "energy_above_hull_meV_per_atom": 67, "magnetic_order": "antiferromagnetic"}, "notes_on_the_results": {"notes": ["It isn't an altermagnet, since a translation takes one spin's atoms to the other's, which makes the two spins' bands the same at every k-point. None of the orders that were searched is one.", "The remaining notes are on the crystal's structure and ground state.", "Another structure of this formula, one from Alexandria in space group Fd-3m, lies 19 meV per atom below the crystal."]}}